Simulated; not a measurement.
{"formula": "Na4FeI6F", "space_group": "F-43m", "property": "magnetic ground state among collinear orders", "method": {"name": "r²SCAN+U+rVV10 (U = 2.5 eV on Fe)", "program": "dft", "known_error": "On oxides and halides with a U in our tests, it told rightly whether a magnet has a net moment or is an antiferromagnet in 158 of 184, missed measured ordered moments by 0.3 μB on average, and gave an order to 10 of 11 that really have none. Its competing phases and elements may have used any of our builds. Put on one zero, their energies agreed within 0.13 meV per atom in nine of ten, but about one magnetic run in fifty ended in another state."}, "notes": ["The moments are spins alone, and a site's is that within a sphere whose radius is about 0.4 of its atom's shortest bond.", "The values with spin–orbit coupling rest on a further run, with no atom moved and the spins started along c. All the others leave it out.", "In our tests on five chlorides and bromides, the gap in r²SCAN with a U was up to 1.5 eV too narrow. We have tested no fluoride, whose gap may be several eV too narrow.", "With spin–orbit coupling a gap in r²SCAN+U+rVV10 is usually too narrow, so it needn't be nearer the real one than the gap without."], "caution": "Some of these results are doubtful; see the notes after them.", "structure": {"cell": {"a": 12.411}, "sites": [["Na", "16e", 0.3512, 0.3512, 0.3512], ["Fe", "4a", 0, 0, 0], ["I", "24f", 0.2259, 0, 0], ["F", "4c", 0.25, 0.25, 0.25]], "relaxed_in": "r²SCAN+U+rVV10 (U = 2.5 eV on Fe)", "starting_structure": "a calculated one, made by putting other elements into a structure from the Materials Project or the Crystallography Open Database and relaxing it with the learned potential PET-OMat"}, "values": {"magnetic_order": "antiferromagnetic", "kind_of_order_is_decided_in_this_method": true, "net_moment_μB_per_formula_unit": 0.0, "site_moments_μB": {"Fe": [3.94, -3.94], "I": [0.09, -0.09]}, "with_spin_orbit": {"sizes_of_spin_moments_μB": {"Fe": 3.92}}, "without_it_on_the_same_k_points": {"sizes_of_spin_moments_μB": {"Fe": 3.94}}, "list_of_orders": [{"order": "the ground state's order (spins opposed in 2/3 of the Fe–Fe pairs at 8.78 Å)", "energy_meV_per_magnetic_atom": -11.3}, {"order": "spins opposed in half of the Fe–Fe pairs at 8.78 Å", "energy_meV_per_magnetic_atom": -8.9}, {"order": "parallel spins", "energy_meV_per_magnetic_atom": 0}, {"order": "no moments", "energy_meV_per_magnetic_atom": 2547}]}, "ground_state": {"method": "r²SCAN+U+rVV10", "program": "dft", "energy_above_hull_meV_per_atom": 186}, "notes_on_the_results": {"notes": ["By their coarse meshes of k-points, the list's energies can be several meV off.", "Spins are opposed in 2/3 of the Fe–Fe pairs at 8.78 Å and in none at 12.41 Å. The spins form alternating (100) layers, 6.2 Å apart. With its spins parallel, the net moment is 5.00 μB per formula unit, which counts the spin outside the spheres too.", "This is the lowest state found from four collinear starts. The list's distances and energies, per Fe, are from rougher runs with fewer k-points, on the structure relaxed from parallel spins. With the full k-points, and relaxed only where that promised a gain, this state lies 11.3 meV per Fe below parallel spins. Relaxing this order promised next to no gain, so its structure is the one to which the parallel start relaxed. In the list, the state at +2547 is a metal.", "The ground state's band edges weren't searched for again with spin–orbit coupling, so its gap with that may be too wide."]}}